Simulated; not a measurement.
{"formula": "ZnP2", "space_group": "P2_1/c", "property": "orbital make-up of the electronic states", "method": {"name": "r²SCAN, with Löwdin's projections of the states", "program": "our DFT code", "known_error": "In our tests on 61 crystals, our DFT code and VASP agreed within 0.05 eV on a centre and 1 point on a share nine times in ten, but another choice of orbitals often changes a share by 10 to 60% of itself, and typically moves a centre by 0.1 eV, or by 0.3 for an early metal's d and 0.7 for a metal's p."}, "notes": ["Our DFT code projects the states on free atoms' orbitals, made orthogonal by Löwdin's method, and our own script averages over energy, so counts and shares are approximate.", "A shell's centre is the mean energy of the middle 80% of its filled states, over all its element's atoms, and its marks are the means around their 10% and 90% points. Its count includes its share of the bonds, so a formally empty shell has one too.", "In our tests against measurement (in arXiv:1505.05245 and arXiv:2007.11150), r²SCAN put the d states of Zn and Cd 1.6 to 3.2 eV too high.", "Energies are from the valence-band top, and states are counted down to −17 eV. A shell may have gaps between its marks, so its centre is a mean and needn't be a level. Weight in a distant band can pull a mark far out, and the centre too.", "The shares of the highest filled and the lowest empty state are means over any states that are degenerate with them. Those within 0.3 eV can differ, since a flatter band nearby can outweigh that state."], "caution": "Some of these results are doubtful; see the notes after them.", "values": {"filled_shells": {"Zn 3d": {"electrons_per_atom": 10.0, "centre_eV": -7.32, "lower_mark_eV": -7.6, "upper_mark_eV": -6.7}, "P 3p": {"electrons_per_atom": 3.8, "centre_eV": -4.06, "lower_mark_eV": -8.9, "upper_mark_eV": -1.3}}, "shares_within_0.3_eV_of_the_valence_band_top_percent": {"P 3p": 83, "Zn 3d": 3, "the rest": 13}, "shares_within_0.3_eV_of_the_conduction_band_bottom_percent": {"P 3p": 59, "Zn 3d": 1, "the rest": 40}, "shares_of_the_highest_filled_state_percent": {"P 3p": 82, "Zn 3d": 4, "the rest": 15}, "shares_of_the_lowest_empty_state_percent": {"P 3p": 51, "Zn 3d": 1, "the rest": 48}}, "structure": {"cell": {"a": 8.811, "b": 7.264, "c": 7.534, "beta": 102.35}, "sites": [["Zn", "4e", 0.082, 0.2472, 0.3945], ["Zn", "4e", 0.3923, 0.5962, 0.2244], ["P", "4e", 0.0766, 0.7439, 0.8949], ["P", "4e", 0.2351, 0.5191, 0.4401], ["P", "4e", 0.242, 0.5157, 0.9283], ["P", "4e", 0.3756, 0.573, 0.7166]], "relaxed_in": "r²SCAN", "starting_structure": "a calculated one from the Materials Project"}, "ground_state": {"method": "r²SCAN", "program": "our DFT code", "energy_above_hull_meV_per_atom": 0, "magnetic_order": "none"}, "notes_on_the_results": {"notes": ["The rest of the states lies in shells that aren't named, such as most elements' outer s, or in no orbital, as between the atoms. At the conduction-band bottom it is so large that the named shells are a poor description. Most metals' empty p shells aren't projected on, so their neighbours' counts and shares take in part of that weight.", "The remaining notes are on the crystal's structure and ground state.", "At its size, the gap in r²SCAN is typically 20 to 40% too narrow, by our tests, and can be under half the real one."]}, "run_times": {"this_property": ["Our DFT code, r²SCAN single point with density of states (24 atoms, 4×4×4 k-mesh, 448-point k-mesh for the density of states): 49 s on 16 vCPUs (AMD EPYC)."]}}